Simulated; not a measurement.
{"material": "amorphous SiO₂/largely crystalline HfO₂ with an oxide layer of Po, at 3.6×10¹⁴ cations/cm²", "family": "thinner and thicker dipole layers between amorphous silica and largely crystalline hafnia", "design": {"dopant": "Po", "codopant": null, "share": 50, "cations": 4}, "added_cations_1e14_per_cm2": {"Po": 3.63}, "method": "Learned potentials made this structure. NEP89 quenched the two films, and PET-MAD relaxed them, and then, with every mass set to 25 u, melted the middle of the stack at 5000 K, held it at 3200 K for 4.5 ps, cooled it to 1400 K in 9 ps and then to 100 K, and relaxed it. r²SCAN at 500 eV (PAW, Γ point, dipole correction) then relaxed it for up to 12 steps, towards 0.12 eV/Å. Atoms tagged 0 stayed where the potentials put them, and those tagged 2 moved as one body. The undoped stacks' and crystalline oxides' values were calculated beforehand in the DFT code, with the same PAW files. A threshold shift is the vacuum step of a blank, which is the same stack with a layer of HfO₂, less this stack's. The blank's layer has as many cations as this one. What HSE06 adds to the blank is taken from a blank with eight. No cell was tested for whether bonds still join the silica to the hafnia.", "check_against_measurements": "At this dose the method failed its check. With La, Al and Y, mean shifts from the blank were 0.165 V off, where predicting no shift gives 0.166, though the three came out in the measured order. From the stack with no layer, which wasn't the check's zero, they were 0.05 V off. The measured values were interpolated or scaled from other doses, and the other elements and quantities are unchecked at this one. No measured shift was compared for Po.", "limits": "There is no silicon channel, gate metal or fixed charge, and the layer was put at the interface by hand. The potentials have no explicit long-range electrostatics. PET-MAD's energies favour large dipoles more than r²SCAN's do, so it probably exaggerates differences between layers. The slab's free faces can set its gap. The melt's height is fixed by an assumed volume for each oxide, which the added thickness mostly repeats.", "note": "This is one small glass. Its step scatters from glass to glass by 0.6 to 1.2 V, depending on the layer, so only the mean of many is a prediction. A state's shares are as the DFT code divides it among the atoms, and another division would give other shares.", "zero_of_the_shifts": "The blank only adds HfO₂ to HfO₂, which should shift nothing, yet its vacuum step lies 0.21 ± 0.05 V from that of the stack with no layer, for an unknown cause. So the zero of these shifts is unsure by about that much, and those from the blank were mostly more negative than the measured ones.", "threshold_shift_of_all_cells_V": {"mean": -0.795, "standard_error": 0.072, "cells": 125, "mean_from_the_stack_with_no_layer": -0.567}, "r2SCAN": {"vacuum_step_hafnia_less_silica_eV": -0.811, "slab_gap_eV": 2.655, "highest_filled_state_shares": {"O": 0.95, "Si": 0.0, "Hf": 0.05, "Po": 0.0}, "lowest_empty_state_shares": {"O": 0.48, "Si": 0.03, "Hf": 0.02, "Po": 0.46}, "threshold_shift_V": 0.148, "largest_force_left_eV_per_angstrom": 0.05, "dopants": {"Po": {"effective_coordination_number": 3.66, "oxygen_bond_angstrom": 2.09, "share_of_its_oxygens_on_Si": 0.31, "share_of_its_oxygens_on_Hf": 0.88}}, "Si_O_Si_bridges": 41, "oxygens_on_one_Si": 14, "O_O_bonds": 0}, "structure_from_the_learned_potentials": {"cell_angstrom": [10.5, 10.5, 28.0], "elements": "O O O O O O O O O Si O O Si Si O Si Si Si O O O O O O O Si O O O O O Si O O O O O O O O O O Si Si Si O Si O O O Si O O O Si Si O O Si Si Si O Si O Si Si O O Si O Si Si O Hf O O Hf Hf Hf O O Hf Hf O O O O Hf O O O O Hf Hf Hf Hf Hf O O O O Hf Hf O O O Hf O Hf O O O Hf Hf O O Hf O O Hf O Hf O O O Hf Hf O O O O O O Hf O O O O O O O O O O O O Po O O O O O Po Po Po O", "tags": "011011101101010001010010001001110010000111001101111111010001000001001111211122121221111211221111112221122222122211212222221212211111221222121111111111111111", "positions_angstrom": [[2.528, 2.356, 7.751], [2.875, 7.282, 10.981], [9.877, 0.525, 10.702], [9.384, 2.866, 5.478], [2.482, 4.164, 11.655], [10.362, 4.29, 11.6], [9.838, 0.245, 13.542], [5.701, 1.542, 8.136], [4.524, 9.468, 14.732], [1.663, 7.595, 9.954], [9.777, 0.232, 5.747], [0.559, 6.497, 10.381], [1.121, 2.605, 8.525], [9.84, 1.18, 12.2], [4.651, 5.591, 5.208], [5.046, 5.304, 8.362], [5.757, 1.38, 6.523], [9.882, 9.639, 9.829], [10.267, 6.33, 7.563], [8.441, 1.971, 12.364], [6.161, 8.542, 7.865], [0.676, 4.146, 8.368], [6.852, 7.279, 10.169], [8.3, 8.687, 6.196], [2.06, 7.514, 8.349], [2.782, 2.344, 6.132], [4.435, 1.456, 10.339], [6.246, 7.569, 5.422], [6.214, 5.723, 7.33], [0.884, 9.032, 10.028], [3.576, 10.068, 12.089], [9.837, 5.662, 10.977], [2.756, 3.814, 5.444], [6.211, 10.37, 6.049], [6.882, 2.359, 10.357], [10.495, 1.789, 7.683], [9.468, 9.701, 8.202], [2.093, 6.323, 6.039], [4.251, 1.66, 5.91], [5.125, 9.307, 10.124], [1.294, 2.426, 10.095], [8.805, 8.782, 10.701], [6.706, 8.83, 6.369], [8.045, 3.649, 6.064], [4.786, 0.052, 11.163], [6.144, 3.084, 12.82], [3.29, 5.213, 6.027], [6.964, 8.12, 12.695], [0.655, 2.107, 12.464], [4.725, 6.689, 9.16], [5.575, 0.041, 15.292], [5.246, 3.985, 9.301], [6.132, 0.496, 12.023], [8.82, 6.501, 11.913], [1.117, 7.121, 7.077], [6.883, 1.962, 11.935], [1.428, 1.684, 5.483], [7.371, 4.934, 5.236], [9.78, 4.975, 8.33], [1.137, 3.291, 11.469], [6.162, 5.963, 5.725], [6.855, 2.518, 6.088], [9.676, 9.382, 6.631], [8.59, 4.231, 7.504], [10.389, 1.69, 6.051], [5.686, 8.018, 9.319], [3.717, 4.89, 7.557], [0.492, 8.458, 6.386], [7.791, 7.704, 11.39], [8.978, 5.248, 9.683], [5.512, 2.37, 9.501], [7.254, 4.502, 17.657], [3.62, 9.123, 22.792], [4.738, 6.546, 18.099], [2.22, 7.924, 15.631], [0.918, 5.094, 16.494], [1.871, 2.723, 22.362], [1.871, 7.972, 22.359], [2.422, 5.95, 15.122], [7.122, 6.682, 22.728], [7.015, 9.669, 15.142], [3.62, 5.308, 21.261], [5.371, 7.971, 22.36], [0.057, 0.367, 19.226], [8.679, 5.259, 17.297], [8.415, 6.987, 14.982], [5.671, 7.119, 16.424], [0.124, 0.058, 21.261], [3.315, 5.585, 16.877], [0.405, 2.855, 18.469], [0.118, 3.873, 22.785], [5.369, 9.438, 20.972], [1.914, 4.567, 18.266], [5.459, 3.71, 14.56], [7.864, 9.807, 17.02], [2.772, 9.193, 13.689], [9.32, 6.763, 18.593], [9.055, 0.935, 16.99], [0.122, 6.684, 22.728], [3.622, 1.433, 22.734], [1.871, 4.187, 20.97], [6.493, 7.328, 14.63], [1.833, 1.349, 18.674], [8.873, 9.442, 20.968], [1.873, 1.46, 20.78], [8.874, 6.713, 20.774], [8.871, 2.721, 22.355], [0.122, 9.125, 22.786], [9.2, 1.872, 18.746], [7.118, 3.871, 22.781], [5.367, 1.459, 20.774], [7.122, 1.432, 22.725], [0.266, 0.715, 15.434], [1.962, 8.663, 17.409], [5.371, 6.71, 20.776], [0.747, 5.488, 14.029], [5.369, 2.722, 22.355], [8.87, 4.19, 20.967], [8.876, 1.462, 20.772], [0.12, 5.307, 21.26], [1.873, 6.709, 20.776], [7.121, 0.055, 21.259], [6.366, 4.13, 16.35], [3.621, 3.874, 22.787], [2.931, 2.852, 18.016], [7.12, 5.307, 21.26], [3.621, 0.056, 21.265], [0.218, 5.368, 19.204], [9.736, 9.374, 15.726], [1.558, 0.138, 17.076], [3.621, 4.493, 14.124], [3.708, 0.401, 19.092], [1.874, 9.436, 20.968], [8.872, 7.974, 22.356], [6.599, 5.512, 18.765], [3.62, 6.682, 22.732], [0.121, 1.432, 22.731], [5.368, 4.188, 20.965], [0.934, 8.314, 13.284], [7.121, 9.123, 22.785], [3.556, 5.263, 19.225], [5.755, 10.499, 16.988], [8.073, 8.241, 18.1], [0.372, 7.79, 18.06], [5.408, 1.612, 14.986], [1.881, 0.206, 14.498], [5.405, 1.482, 18.51], [0.064, 2.68, 15.316], [3.397, 7.026, 13.576], [5.988, 5.583, 13.901], [3.58, 8.111, 18.34], [7.585, 3.088, 18.413], [3.839, 5.681, 12.116], [9.528, 8.537, 13.84], [9.876, 4.603, 15.228], [7.161, 0.397, 19.018]]}, "structure_after_r2SCAN": {"cell_angstrom": [10.5, 10.5, 28.0], "elements": "O O O O O O O O O Si O O Si Si O Si Si Si O O O O O O O Si O O O O O Si O O O O O O O O O O Si Si Si O Si O O O Si O O O Si Si O O Si Si Si O Si O Si Si O O Si O Si Si O Hf O O Hf Hf Hf O O Hf Hf O O O O Hf O O O O Hf Hf Hf Hf Hf O O O O Hf Hf O O O Hf O Hf O O O Hf Hf O O Hf O O Hf O Hf O O O Hf Hf O O O O O O Hf O O O O O O O O O O O O Po O O O O O Po Po Po O", "tags": "011011101101010001010010001001110010000111001101111111010001000001001111211122121221111211221111112221122222122211212222221212211111221222121111111111111111", "positions_angstrom": [[2.528, 2.356, 7.751], [2.914, 7.282, 10.958], [9.959, 0.557, 10.695], [9.384, 2.866, 5.478], [2.597, 4.194, 11.601], [10.468, 4.337, 11.626], [10.006, 0.304, 13.534], [5.701, 1.542, 8.136], [4.76, 9.558, 14.759], [1.69, 7.617, 9.947], [9.777, 0.232, 5.747], [0.581, 6.526, 10.349], [1.121, 2.605, 8.525], [9.96, 1.225, 12.193], [4.651, 5.591, 5.208], [5.046, 5.304, 8.362], [5.757, 1.38, 6.523], [9.935, 9.675, 9.817], [10.267, 6.33, 7.563], [8.558, 2.016, 12.34], [6.161, 8.542, 7.865], [0.676, 4.146, 8.368], [6.916, 7.304, 10.197], [8.3, 8.687, 6.196], [2.06, 7.514, 8.349], [2.782, 2.344, 6.132], [4.533, 1.478, 10.374], [6.246, 7.569, 5.422], [6.214, 5.723, 7.33], [0.934, 9.064, 10.017], [3.75, 10.063, 12.103], [9.892, 5.671, 10.972], [2.756, 3.814, 5.444], [6.211, 10.37, 6.049], [6.991, 2.369, 10.285], [10.495, 1.789, 7.683], [9.468, 9.701, 8.202], [2.093, 6.323, 6.039], [4.251, 1.66, 5.91], [5.212, 9.322, 10.117], [1.345, 2.453, 10.089], [8.88, 8.814, 10.7], [6.706, 8.83, 6.369], [8.045, 3.649, 6.064], [4.925, 0.07, 11.16], [6.227, 3.11, 12.716], [3.29, 5.213, 6.027], [7.118, 8.162, 12.729], [0.773, 2.154, 12.459], [4.779, 6.68, 9.201], [5.889, 0.061, 15.282], [5.268, 3.992, 9.306], [6.304, 0.503, 11.963], [8.905, 6.529, 11.91], [1.117, 7.121, 7.077], [7.011, 1.991, 11.872], [1.428, 1.684, 5.483], [7.371, 4.934, 5.236], [9.78, 4.975, 8.33], [1.237, 3.334, 11.458], [6.162, 5.963, 5.725], [6.855, 2.518, 6.088], [9.676, 9.382, 6.631], [8.59, 4.231, 7.504], [10.389, 1.69, 6.051], [5.745, 8.019, 9.332], [3.717, 4.89, 7.557], [0.492, 8.458, 6.386], [7.887, 7.735, 11.399], [9.011, 5.223, 9.705], [5.579, 2.384, 9.497], [7.605, 4.505, 17.618], [4.002, 9.146, 22.73], [5.097, 6.566, 18.082], [2.542, 7.959, 15.6], [1.25, 5.153, 16.449], [2.253, 2.746, 22.3], [2.253, 7.995, 22.297], [2.757, 5.973, 15.087], [7.505, 6.706, 22.666], [7.311, 9.661, 15.12], [4.002, 5.331, 21.199], [5.753, 7.994, 22.298], [0.433, 0.389, 19.158], [9.031, 5.244, 17.206], [8.798, 7.011, 14.922], [6.022, 7.155, 16.411], [0.506, 0.081, 21.199], [3.672, 5.608, 16.823], [0.774, 2.884, 18.407], [0.501, 3.896, 22.723], [5.752, 9.461, 20.91], [2.279, 4.586, 18.207], [5.723, 3.732, 14.528], [8.179, 9.831, 17.005], [3.016, 9.215, 13.734], [9.666, 6.755, 18.531], [9.373, 0.965, 16.948], [0.504, 6.707, 22.666], [4.004, 1.456, 22.672], [2.254, 4.21, 20.908], [6.848, 7.279, 14.632], [2.213, 1.378, 18.613], [9.255, 9.465, 20.906], [2.255, 1.484, 20.718], [9.256, 6.736, 20.712], [9.253, 2.744, 22.292], [0.504, 9.148, 22.724], [9.576, 1.894, 18.702], [7.5, 3.895, 22.719], [5.75, 1.482, 20.712], [7.504, 1.455, 22.663], [0.541, 0.758, 15.42], [2.304, 8.693, 17.384], [5.753, 6.733, 20.714], [1.117, 5.463, 13.972], [5.751, 2.745, 22.293], [9.252, 4.213, 20.905], [9.258, 1.485, 20.71], [0.502, 5.33, 21.198], [2.256, 6.732, 20.714], [7.503, 0.078, 21.197], [6.649, 4.125, 16.366], [4.003, 3.898, 22.725], [3.31, 2.874, 17.932], [7.502, 5.33, 21.197], [4.003, 0.08, 21.203], [0.58, 5.392, 19.136], [10.032, 9.396, 15.688], [1.902, 0.167, 17.013], [3.914, 4.525, 14.074], [4.081, 0.437, 19.022], [2.256, 9.459, 20.906], [9.254, 7.997, 22.294], [7.01, 5.549, 18.733], [4.003, 6.705, 22.669], [0.503, 1.456, 22.669], [5.75, 4.211, 20.903], [1.17, 8.329, 13.293], [7.504, 9.146, 22.723], [3.936, 5.261, 19.162], [6.084, 10.538, 16.974], [8.433, 8.254, 18.047], [0.708, 7.806, 17.993], [5.784, 1.636, 14.971], [2.111, 0.27, 14.42], [5.78, 1.514, 18.477], [0.376, 2.728, 15.309], [3.695, 7.055, 13.502], [6.4, 5.531, 13.937], [3.922, 8.113, 18.3], [7.939, 3.103, 18.392], [3.916, 5.719, 12.004], [9.778, 8.602, 13.812], [10.231, 4.64, 15.18], [7.531, 0.431, 18.959]]}, "run_times": ["melt and quench of 2 cells with the learned potential PET-MAD, 64 runs (156 atoms): 1,996 to 5,693 s each on 4 vCPUs (AMD EPYC, Intel Xeon).", "r²SCAN relaxation, 128 runs (156 atoms): 351 to 2,498 s each on 16 vCPUs (AMD EPYC, Intel Xeon).", "HSE06 single point, 4 runs (156 atoms): 860 to 1,402 s each on 16 vCPUs (AMD EPYC, Intel Xeon)."]}